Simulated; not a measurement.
{"series": "Knocking atoms off bare monoclinic ZrO₂(-111), then modified (O replaced by 2 F: 1 in the cell, or 0.8 per nm²), along the normal", "what_changes": "the kicked atoms", "about": "These values are gathered from the members' own records, and the series may have further members that aren't given here. A pair of members is compared in the methods that have both. The methods disagree on it if two put it in opposite orders, each by more than any stated margin, and it's otherwise too close to tell if one is within that margin. Signs are counted likewise. A percentage is null where the mean size is within the margin. Agreement between methods doesn't show that they're right.", "quantities": [{"quantity": "the least kick that takes it off, in eV", "methods_and_checks": ["Molecular dynamics in r²SCAN in VASP, on few k-points, with each threshold found to within 3%. Where surfaces are compared, each has one site, chosen for its few bonds to the host, and beside a foreign atom if any is. It needn't be the easiest site. A group's atoms all get the same velocity, and the threshold for a recoil of just one of them could be quite different. A sample was searched again in other functionals. Three thresholds in r²SCAN were checked against electron-beam damage. A threshold's largest part is the energy to free an atom, which was checked by 24 elements' cohesive energies, without zero-point or spin–orbit terms. In r²SCAN those are a mean of 0.36 eV (6%) off, and the differences between elements 0.51 eV (25%), of which 94% have the right sign. The three thresholds meet the marks that were set beforehand, and those differences miss theirs, of 20%. Neither check has a surface of this sort, so it's unchecked."], "members": [{"member": "F from atom 108, with 2 bonds to Zr", "note": "Its own record lists doubts.", "r²SCAN": 8.15}, {"member": "Zr from atom 98, with 7 bonds to F and O", "note": "ZrF₂O leaves. Its own record lists doubts.", "r²SCAN": 31.5}, {"member": "ZrF from atom 98, with 7 bonds to F, O and Zr", "note": "ZrF₂O leaves. After a weaker kick it comes back while moving fast sideways, and might then bounce off. Its own record lists doubts.", "r²SCAN": 20.4}]}, {"quantity": "the frozen removal energy, in eV", "methods_and_checks": ["In VASP, on few k-points. The energy to take the kicked atoms far away with every atom frozen, theirs and the slab's, as single points on the r²SCAN structure. The slab and the free atoms are each neutral, and each the lowest that a few starting spins led to. The other methods start from r²SCAN's electronic states, and only rVV10 has long-range dispersion. Nothing relaxes, so it's more than a desorption energy. It can't be measured."], "members": [{"member": "F from atom 108, with 2 bonds to Zr", "note": "Its own record lists doubts.", "r²SCAN": 7.21, "r²SCAN+rVV10": 7.28, "PBEsol": 7.45, "RPBE": 6.74, "HSE06": 7.01}, {"member": "Zr from atom 98, with 7 bonds to F and O", "note": "Its own record lists doubts.", "r²SCAN": 24.5, "r²SCAN+rVV10": 24.83, "PBEsol": 24.91, "RPBE": 22.57, "HSE06": 24.87}, {"member": "ZrF from atom 98, with 7 bonds to F, O and Zr", "note": "Its own record lists doubts.", "r²SCAN": 20.87, "r²SCAN+rVV10": 21.27, "PBEsol": 20.99, "RPBE": 18.62, "HSE06": 21.09}], "agreement": {"margin": 0.1, "all methods": {"on_each_member's_sign": {"agree": 3, "disagree": 0}, "on_each_pair's_order": {"agree": 3, "disagree": 0}}, "r²SCAN+rVV10 against r²SCAN": {"on_each_member's_sign": {"agree": 3, "disagree": 0}, "on_each_pair's_order": {"agree": 3, "disagree": 0}, "mean_difference": 0.267, "mean_absolute_difference_as_percent_of_the_mean_size": 1.5, "mean_absolute_difference_in_changes_between_members_as_percent_of_their_mean_size": 1.9}, "PBEsol against r²SCAN": {"on_each_member's_sign": {"agree": 3, "disagree": 0}, "on_each_pair's_order": {"agree": 3, "disagree": 0}, "mean_difference": 0.257, "mean_absolute_difference_as_percent_of_the_mean_size": 1.5, "mean_absolute_difference_in_changes_between_members_as_percent_of_their_mean_size": 1.7}, "RPBE against r²SCAN": {"on_each_member's_sign": {"agree": 3, "disagree": 0}, "on_each_pair's_order": {"agree": 3, "disagree": 0}, "mean_difference": -1.55, "mean_absolute_difference_as_percent_of_the_mean_size": 8.8, "mean_absolute_difference_in_changes_between_members_as_percent_of_their_mean_size": 10.3}, "HSE06 against r²SCAN": {"on_each_member's_sign": {"agree": 3, "disagree": 0}, "on_each_pair's_order": {"agree": 3, "disagree": 0}, "mean_difference": 0.13, "mean_absolute_difference_as_percent_of_the_mean_size": 1.5, "mean_absolute_difference_in_changes_between_members_as_percent_of_their_mean_size": 3.3}}}]}